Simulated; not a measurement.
{"formula": "Sr2Zn3(PO4)2(TeO3)2", "space_group": "P2_1/c", "property": "band gap under pressure", "method": {"name": "r²SCAN, from cells of slightly less and more volume with the shape and atoms relaxed, at 0 K", "program": "dft", "known_error": "In our tests of r²SCAN on nine mostly stiff crystals without moments, the gap's dE/d ln V was on average 1.0 eV from the measured one and its dE/dP 7 meV per GPa, though a soft crystal's error per GPa can be many times that."}, "notes": ["The slopes leave out spin–orbit coupling, which can change them.", "The remaining notes are on the crystal's structure and ground state.", "The gap in r²SCAN is typically 20 to 30% too narrow, by our tests."], "caution": "Some of these results are doubtful; see the notes after them.", "values": {"gap_slope_with_pressure_meV_per_GPa": -2.3, "gap_slope_with_log_volume_eV": 0.16, "least_direct_gap_slope_with_log_volume_eV": 0.34, "hydrostatic_bulk_modulus_GPa": 67.8}, "structure": {"cell": {"a": 5.232, "b": 7.83, "c": 15.321, "beta": 90.85}, "sites": [["Sr", "4e", 0.4998, 0.0487, 0.7984], ["Zn", "2a", 0, 0, 0], ["Zn", "4e", 0.0111, 0.1128, 0.3827], ["P", "4e", 0.0476, 0.2389, 0.1932], ["Te", "4e", 0.4901, 0.2284, 0.5087], ["O", "4e", 0.1147, 0.1097, 0.1216], ["O", "4e", 0.1596, 0.0842, 0.67], ["O", "4e", 0.2035, 0.1844, 0.2767], ["O", "4e", 0.2381, 0.7426, 0.2888], ["O", "4e", 0.2482, 0.7357, 0.5735], ["O", "4e", 0.2921, 0.0486, 0.4595], ["O", "4e", 0.2937, 0.1031, 0.9467]], "relaxed_in": "r²SCAN", "starting_structure": "a measured one from the Crystallography Open Database"}, "ground_state": {"method": "r²SCAN", "program": "dft", "energy_above_hull_meV_per_atom": 0, "band_gap_eV": 4.42, "band_gap_with_spin_orbit_eV": 4.39, "magnetic_order": "none"}, "notes_on_the_results": {"notes": ["With 2% less and more volume (steps of 0.02 in ln V), and the shape and atoms relaxed, the pressure changes by +1.43 and −1.28 GPa, which is a bulk modulus of 67.8 GPa. Each 1% of volume changes a by 0.12%, b by 0.54% and c by 0.34%, and the angles too.", "The r²SCAN gap changes by −4 meV when squeezed and by +3 meV when stretched, so dE/d ln V is 0.16 eV and dE/dP is −2.3 meV per GPa.", "The least direct gap changes by −6 meV when squeezed and by +7 meV when stretched, so its dE/d ln V is 0.34 eV and its dE/dP is −5.0 meV per GPa.", "A slope of under 1 eV in the volume is within the method's error, so even its sign is unsure."]}, "run_times": {"this_property": ["r²SCAN relaxation in a fixed cell, 7 runs (46 atoms, 64 k-points): from 52 s (4 steps) to 97 s (7 steps) on 16 vCPUs (AMD EPYC), summing to 9.4 min.", "r²SCAN single point with band energies, 3 runs (46 atoms, 16 k-points): from 23 s to 28 s (both of those: bands at 44 k-points) on 16 vCPUs (AMD EPYC), summing to 78 s.", "Together these used 2.9 vCPU-hours."]}}